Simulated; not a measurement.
{"fragment": "CF3C(O)CHC(CF)O", "formula": "C5HO2F4", "face": "Ru(0001)", "about": "Part of a network of reactions for the thermal atomic layer deposition of Ru on itself. The slab was cut from the crystal at rev-vdW-DF2's lattice (a = 2.711, c = 4.276 Å), and is 6.4 Å thick, with its lowest 50% of atoms held. In rev-vdW-DF2's tests of this slab with Cl, CO and an adatom, a finer k-mesh than the energies' moved an energy of adsorption by up to 0.01 eV (0.5%), a wider cell (where the site was the same) by 0.01 eV (0.6%), and more held layers by 0.07 eV (3.3%), where the percentages are of those energies' mean size.", "method": "Plane-wave PAW DFT. rev-vdW-DF2 made the structures and vibrations, from starts that learned potentials proposed, and r²SCAN+rVV10, optB88-vdW and RPBE are single points on those structures. optB88-vdW is close kin to rev-vdW-DF2, so their agreement shows little, and RPBE has no dispersion, so it binds large fragments too weakly. A star marks what is adsorbed. Each fragment is alone in its cell on a clean face, where a film that grows is crowded and rough. Energies are electronic, with no zero-point energy unless they say so. The slab is Ru100, with its lowest 50 atoms held, in a cell of 1.59 nm² by 25 Å, with a dipole correction. Its k-mesh is 2×2 shifted for structures and 3×3 shifted for energies, which are extrapolated from a Gaussian smearing of 0.2 eV. Each energy had a search for lower electronic states. rev-vdW-DF2's also tested for a magnet, and the other methods have spin only where it found one. Free molecules and solids were relaxed in rev-vdW-DF2 too, in cells and meshes of their own, and each method has one cutoff for them and the slab. Atoms count as bonded within 1.22 times the sum of their covalent radii plus 0.1 Å, and hollows of different stacking aren't told apart. Wavenumbers are with the slab held still, so by the reduced mass the stretch of a bond to one of its atoms is too low, by up to about half where that atom is much the lighter.", "search": "The learned potential PET-MAD relaxed 112 starts, which were made by docking it at random sites. It then tried 96 changes to the lowest. Another learned potential relaxed 144 more starts. DFT relaxed 4 of the proposed structures.", "known_errors": ["Against 9 binding energies of H, O and small molecules on Ru, Rh and Ir, derived from measurements, the mean absolute error was 0.33 eV (29% of the mean size) in rev-vdW-DF2, 0.49 (43%) in r²SCAN+rVV10, 0.33 (29%) in optB88-vdW and 0.29 (25%) in RPBE. In rev-vdW-DF2, all of them were too strong. RPBE's error is mostly that of NH₃ and two alkanes, which it binds too weakly or not at all. In rev-vdW-DF2, 7 differences between them of over 0.2 eV (0.61 on average) were 25% off, and 100% had the right sign. So rev-vdW-DF2 missed our pass mark (0.2 eV and 25%, with differences under 50% off and 85% right in sign). Trends between faces are barely tested. No measured case had a halogen, a precursor or a large ligand, or was on Mo or a compound.", "A random 75 early fragments were searched again, about three times as hard and from another seed. In rev-vdW-DF2 that found a state over 0.1 eV lower (3% of a mean formation energy) in 6 of them, by at most 0.8 eV. The larger ones among them had had about 50 to 65 starts on PET-MAD, where later ones have 112."], "first_starts_that_became_something_else_on_PET-MAD": {"CF3C(O)CHCFCO*": 1, "cyclo[C(CF3)CHC(O)CFO]*": 1}, "formation_energy_eV": {"reaction": "2 H2O(g) + 5 CH4(g) + 4 HF(g) → CF3C(O)CHC(CF)O* + 13.5 H2(g)", "rev-vdW-DF2": 7.43, "r²SCAN+rVV10": 7.9, "optB88-vdW": 7.28, "RPBE": 10.7, "range": "3.42 eV, 41% of their mean size (0.62 eV without RPBE)", "signs": "agree"}, "in_rev-vdW-DF2": {"bonded": "O to 1 Ru; C to 1 Ru (×3); C to 2 Ru; O to 2 Ru", "bonds_to_the_slab_Å": {"O1–Ru(s)": [2.01], "C2–Ru(s)": [2.25], "C3–Ru(s)": [2.03, 2.17], "C5–Ru(s)": [2.26], "C7–Ru(s)": [2.13], "O8–Ru(s)": [2.14, 2.24]}, "own_bonds_Å": {"O1–C2": 1.32, "C2–C3": 1.48, "C3–F4": 1.39, "C2–C5": 1.44, "C5–C7": 1.5, "C7–O8": 1.42, "C7–C9": 1.53, "C9–F10": 1.35, "C9–F11": 1.37, "C9–F12": 1.36}, "bader_charge_e": -1.55, "bader_charges_e": {"O1": -1.01, "C2": 0.63, "C3": 0.23, "F4": -0.63, "C5": -0.12, "C7": 0.37, "O8": -0.94, "C9": 1.72, "F10": -0.64, "F11": -0.64, "F12": -0.61}, "work_function_eV": {"clean": 5.29, "with_it": 5.54}, "d_band_centre_of_the_bonded_atoms_when_clean_eV": -1.46, "largest_move_of_a_slab_atom_Å": 0.17, "wavenumbers_cm-1": "45 56 79 109 136 172 188 226 229 243 328 366 390 417 435 456 475 504 550 555 623 667 680 735 844 897 957 966 1020 1066 1113 1125 1202 1264 1331 3024", "poses_and_their_eV_above_it_on_the_structures_mesh": [["O to 1 Ru; C to 1 Ru (×3); C to 2 Ru; O to 2 Ru", 0.0], ["O to 2 Ru (×2); C to 1 Ru (×3); C to 2 Ru", 0.1], ["O to 1 Ru (×2); C to 1 Ru (×2); C to 2 Ru", 0.38]], "structure_Å": "O1 0.00 0.00 1.99; C2 0.53 -1.21 2.07; C3 -0.28 -2.38 1.70; F4 -0.23 -3.44 2.59; C5 1.95 -1.44 2.18; H6 2.29 -2.35 2.70; C7 2.98 -0.37 1.98; O8 4.26 -0.95 1.75; C9 3.12 0.69 3.06; F10 1.98 1.38 3.28; F11 4.09 1.61 2.75; F12 3.49 0.14 4.25; Ru(s) -0.13 0.21 0.00; Ru(s) 1.24 -2.18 0.17; Ru(s) -1.49 -2.24 0.08; Ru(s) 2.61 0.19 -0.05; Ru(s) 4.00 -2.18 0.02; Ru(s) 5.28 0.11 0.05"}, "run_times": ["a search for a fragment's poses with the learned potential PET-MAD (112 atoms): 1,155 s on 16 vCPUs (Intel Xeon).", "relaxations with a learned potential, and not DFT (112 atoms): 30 s on one shared H100.", "rev-vdW-DF2 relaxation of a slab, 5 runs (100 to 112 atoms): 82 to 682 s each on 16 vCPUs (AMD EPYC, Intel Xeon).", "rev-vdW-DF2 single point on a slab, with a search for lower electronic states, 2 runs (100 atoms): 47 to 779 s each on 16 vCPUs (AMD EPYC).", "r²SCAN+rVV10 single point on a slab, with a search for lower electronic states, 2 runs (100 to 112 atoms): 266 to 1,210 s each on 16 vCPUs (AMD EPYC, Intel Xeon).", "optB88-vdW single point on a slab, with a search for lower electronic states, 2 runs (100 to 112 atoms): 78 to 316 s each on 16 vCPUs (AMD EPYC, Intel Xeon).", "RPBE single point on a slab, with a search for lower electronic states, 2 runs (100 to 112 atoms): 54 to 140 s each on 16 vCPUs (AMD EPYC, Intel Xeon).", "a run of the DFT code that needed more memory (112 atoms): 758 s on 16 vCPUs (AMD EPYC).", "rev-vdW-DF2 single point on a slab, with a search for lower electronic states (112 atoms): 386 s on 32 vCPUs (AMD EPYC).", "rev-vdW-DF2 force constants of an adsorbate by finite differences in the DFT code, 2 runs (112 atoms): 4,022 to 4,106 s each on 16 vCPUs (Intel Xeon)."]}